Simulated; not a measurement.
{"formula": "Na6MnO4", "space_group": "P6_3mc", "property": "magnetocrystalline anisotropy and orbital moments", "method": {"name": "r²SCAN with spin–orbit coupling, in the projected form, by second variation", "program": "dft", "known_error": "On insulators with first-row d³ or high-spin d⁵ ions in our tests, it missed the measured anisotropy by up to 0.35 meV per magnetic atom. On eight of those in the DFT code, second variation missed by up to 0.13 meV, which was half of that crystal's measured value, and gave the wrong sign for one with a tiny anisotropy. r²SCAN has no unique form for spins that can tilt. On 60 random magnets with small cells, in the DFT code but with older PAW data and coarser k-meshes, the spin–orbit part in its multicollinear form, which we trust less, differed from the projected form's by a median of 21%, and had the other sign for 6. In the projected form, second variation came within 10% of self-consistent runs for 56 of the 58 of those that had both."}, "notes": ["These values belong to the calculated collinear order, which may well not be the real one, and another order would have others.", "The anisotropy is for 0 K, and includes the dipolar energy. We haven't tested the orbital moments against measurements.", "An element's sites are numbered as they come in the structure.", "The remaining notes are on the crystal's structure and ground state.", "In our tests on oxides of divalent Mn or Ni, the gap in r²SCAN with a U was mostly too narrow, by up to 1.8 eV.", "r²SCAN+U can choose the wrong magnetic order, or give one to a crystal that really has none."], "caution": "Some of these results are doubtful; see the notes after them.", "values": {"anisotropy_constant_MJ_per_m3": -0.0018, "anisotropy_energy_meV_per_magnetic_atom": -0.0017, "easy_plane_at_right_angles_to": "c", "direction_is_clear_of_the_known_error": false, "spin_magnetisation_T": 0.39, "orbital_moments_μB": {"spins along c": {"Mn": 0.002}, "spins along a": {"Mn": 0.002}}}, "structure": {"cell": {"a": 7.636, "c": 5.867}, "sites": [["Na", "6c", 0.1401, 0.8599, 0], ["Na", "6c", 0.4616, 0.5384, 0.3316], ["Mn", "2b", "1/3", "2/3", 0.7262], ["O", "2b", "1/3", "2/3", 0.0697], ["O", "6c", 0.1869, 0.8131, 0.6088]], "relaxed_in": "r²SCAN+U (U = 1.7 eV on Mn)", "starting_structure": "a calculated one from the Materials Project"}, "ground_state": {"method": "r²SCAN+U", "program": "dft", "energy_above_hull_meV_per_atom": 14, "magnetic_order": "ferromagnetic", "kind_of_order_is_decided_in_this_method": false}, "notes_on_the_results": {"notes": ["Spin–orbit coupling is added to the collinear state by second variation. In r²SCAN the spin moments within atomic spheres are Mn 3.85, O1 0.08, O2 0.08 μB. This calculation leaves out the U, so its moments and gap differ from the ground state's. Without spin–orbit coupling, and on a rough k-mesh, the gap is about 0.7 eV.", "The spins come out lying in the plane at right angles to c. Along c they cost 0.0017 meV per magnetic atom more, so K = −0.0018 MJ/m³, to within about 0.0001 from the k-points and their smearing. K is less than semilocal functionals usually miss by in an insulator, so which direction is easier isn't settled.", "In meV per magnetic atom, the energy along a less that along c is made of −0.0085 from spin–orbit coupling in second variation and +0.0068 from the dipolar fields between the atoms (without a sample's shape). Half the change in each element's spin–orbit energy is Na −0.0009, Mn −0.0073, O −0.0003. That splits what two elements cause together equally between them, and would add up to the first part if second order were exact.", "Orbital moments are means over a site's atoms, projected on orthogonalised (Löwdin) atomic orbitals, in second variation, and positive where parallel to the atom's spin.", "The anisotropy field 2|K|/M would be 0.0117 T, but no field, magnetic hardness or energy product is given as a value, since K's sign isn't settled.", "The dipolar part is summed over the spin density of the run without spin–orbit coupling. It leaves out each atom's field on itself, taking an atom to be all the points that lie nearest to it. With touching spheres as the atoms, it would be +0.0062 meV per magnetic atom, in place of +0.0068.", "In its projected form, r²SCAN sees the spin density only along the direction that is being tested, so a tilt of the spins away from that direction has no exchange field.", "The finest k-mesh has 640 points, with a smearing of 0.05 eV. The directions are compared by their free energies at that smearing. The PAW data and the cutoff, of 594 eV, are the defaults of the DFT code.", "The remaining notes are on the crystal's structure and ground state.", "The magnetic order is undecided, since the lowest states are too close to rank with confidence.", "The gap depends on the order: in r²SCAN+U and on the same k-points, another state, with opposed spins and no net moment, has a gap that is 0.14 eV wider."]}, "run_times": {"this_property": ["r²SCAN single point, 2 runs (22 atoms, spin-polarised): 27 s (36 k-points) and 35 s (80 k-points) on 4 vCPUs (Intel Xeon).", "NumPy and SciPy, dipolar sum over the spin density: 20 s on 4 vCPUs (Intel Xeon).", "r²SCAN single point with force-theorem magnetic anisotropy, continued from the converged state (22 atoms, 80 k-points, 640-point k-mesh for the non-self-consistent bands, spin-polarised): 3.6 min on 4 vCPUs (Intel Xeon).", "Together these used 20 vCPU-minutes."]}}